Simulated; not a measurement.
{"formula": "Ba2ScTaO6", "space_group": "Fm-3m", "property": "point defect", "of": {"defect": "K on Ba's site"}, "method": {"name": "r²SCAN supercell at one k-point, searched from several starting structures in PBEsol, corrected for its size, and set against HSE06's band edges", "program": "VASP 6.6.1, with our DFT code for the band edges and the permittivity, and pydefect 0.10.1 for the correction", "known_error": "Twenty-four acceptors' levels were 0.26 eV from measured ones on average, and mostly too deep; formation energies were 0.5 eV off for Schottky and Frenkel pairs, nearly all in halides, and a like calculation of neutral oxygen vacancies was 0.8 eV off."}, "notes": ["Charges from +1 to −1 were calculated, in a supercell of 60 atoms whose images lie 10.1 Å apart. There, at one mean-value k-point, away from Γ, VASP relaxed nine defect structures with PBEsol, and then, with r²SCAN, the best at each charge that the defect held. A relaxation stops, often at its first step in the second functional, once it is predicted to gain under 4 meV more in the first or 8 meV in the second, and that gain is counted. One that runs out of steps may have up to 50 meV left. The size correction (after Kumagai and Oba) uses a static permittivity of 38.", "Only the nearest neighbours are listed, so longer bonds may be left out. In such a compound of Ta, HSE06's gap may be too wide as well as too narrow, and the levels' depths err with it. The edges' error also passes into the formation energies of charged states, and of those with a shallow or localised carrier.", "The remaining notes are on the crystal's structure and ground state.", "In a wide-gap oxide of Ti, V, Nb, Ta, Mo or W, the gap in r²SCAN is typically 0 to 15% below the measured edge of absorption, by our tests."], "caution": "Some of these results are doubtful; see the notes after them.", "values": {"host_band_gap_eV": 4.66, "stable_charges": [-1], "further_charges_may_be_stable": true, "transition_levels": [], "formation_energy_with_fermi_level_at_valence_band_top_eV": {"-1": 1.78}, "formation_energy_with_fermi_level_in_mid_gap_eV": -0.55, "growth_for_these_energies": {"favours_the_defect": "most", "chemical_potentials_from_elements_at_0_K_eV": {"K": -1.97, "Ba": -5.52}, "in_equilibrium_with": ["O₂ gas at 1000 K and 1 bar", "solid Sc₂O₃ from the Materials Project", "solid K₃TaO₄ (structure by analogy)", "solid K₂BaTa₂O₇ from OQMD"]}}, "structure": {"cell": {"a": 8.237}, "sites": [["Ba", "8c", 0.25, 0.25, 0.25], ["Sc", "4a", 0, 0, 0], ["Ta", "4b", 0.5, 0.5, 0.5], ["O", "24e", 0.2574, 0, 0]], "relaxed_in": "r²SCAN", "starting_structure": "a calculated one from the Materials Project"}, "ground_state": {"method": "r²SCAN", "program": "our DFT code", "energy_above_hull_meV_per_atom": 0, "magnetic_order": "none"}, "notes_on_the_results": {"notes": ["Aligned by the mean electrostatic potential, HSE06's valence-band top lies 0.72 eV below r²SCAN's, and its conduction-band bottom 0.35 eV above r²SCAN's, whose gap is 3.59 eV with the supercell's settings. These values leave out spin–orbit coupling, which narrows the ground state's gap by 0.07 eV. Unless it is said below, a deep level stays put while those edges move, so its depth changes by that edge's shift.", "It isn't known whether the defect can turn positive.", "At a charge of −1, it has 12 O at 2.96 Å, 4 Sc at 3.55 Å and 4 Ta at 3.55 Å, where Ba had 12 O at 2.91 Å, 4 Sc at 3.57 Å and 4 Ta at 3.57 Å. At a charge of 0 the defect has the localised hole. 60% of its orbital is on one O, with 15% in all on two more O nearby. The first O's bond to Ta, of 1.98 Å, lengthens by 0.12 Å, its bond to Sc, of 2.11 Å, lengthens by 0.07 Å, its 3 bonds to Ba, of 2.87 to 2.91 Å, lengthen by between 0.01 and 0.11 Å, and its bond to K, of 2.95 Å, shortens by 0.01 Å.", "At a charge of +1 it or the atoms near it can rearrange, but the best such structure that was found misses being stable by 0.14 eV where it comes nearest: it has 11 O at 2.58 to 3.09 Å, where Ba had 12 O at 2.91 Å (of which 1 O is now 3.17 Å away), and one O atom has moved 0.9 Å towards the defect's site, and two O have formed a bond of 1.54 Å.", "The following capture's numbers are only for information, and aren't settled, since the energy of one of its two charges isn't. At a charge of 0 the defect can capture an electron from the conduction-band bottom, which frees 4.18 eV. The atoms then move, by 2.1 amu^½ Å in mass-weighted distance, and give 0.88 eV to phonons, so the emission peaks at 3.29 eV. Of that relaxation, 0.38 eV is the correction for the cell's size, mostly for the ions' polarisation beyond it. The motion and its forces are only those within the cell. By the forces that set off that motion, the phonons' mean energy is 54 meV, and so the Huang–Rhys factor is 16. That makes the band 0.51 eV wide at half its height in the cold, and 0.58 eV at 300 K. The two states' parabolas cross 3.1 eV up, which is the classical barrier to capture without light. Any error in HSE06's gap passes into these energies.", "A hole traps itself beside it by 0.48 eV, and in the perfect crystal by 0.33 eV, so the defect hardly binds it, and the energy and levels at a charge of 0 aren't counted.", "These numbers aren't settled, and are only for information. With the Fermi level at the valence-band top, the formation energy came out at 1.44 eV at a charge of +1 and 1.30 eV at 0. A localised carrier's energy is from an orbital of the distorted cell without it, and moves with its band edge from r²SCAN to HSE06. Counted from the valence-band top, the runs put the level (0/−1) at 0.48 eV.", "O₂ is taken as no richer than at 1000 K and 1 bar, and all else is at 0 K. With the Fermi level less than 2.88 eV below the conduction-band bottom its energy is below zero, so it would form until it had pushed the Fermi level back."]}, "run_times": {"this_property": ["Our DFT code, HSE06 single point (10 atoms, 4×4×4 k-mesh): 11 s on 16 vCPUs (AMD EPYC).", "Our DFT code, r²SCAN single point with band energies (10 atoms, 5×5×5 k-mesh, bands at 4 k-points): 7 s on 4 vCPUs (AMD EPYC).", "Our DFT code, r²SCAN DFPT Γ-point phonons, permittivity and Born charges with their ground state (10 atoms, 4×4×4 k-mesh, further k-points of its own for the field's response): 33 s on 4 vCPUs (AMD EPYC).", "pydefect, finite-size charge corrections, 12 runs: 2 to 4 s each on 4 vCPUs (Intel Xeon), summing to 36 s.", "Its runs, timed or not, include those on the perfect crystal, and any on an element, but not those behind its hull of competing phases."]}}